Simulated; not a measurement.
{"formula": "Gd2Zn2SbAsO2", "space_group": "P4mm", "property": "Mössbauer parameters", "of": {"nucleus": "155Gd"}, "method": {"name": "r²SCAN", "program": "dft", "known_error": "In our tests its isomer shifts missed 17 measured ones by 0.02 mm/s on average, of a range of 0.7."}, "notes": ["The parameters are for atoms at rest. Velocities are for the γ ray of 86.5 keV. The coupling is eQVzz, for the ground level's tabulated quadrupole moment Q of +1270 mb (Stone, IAEA, INDC(NDS)-0833, 2021). A site's number counts its element's sites in the structure's order.", "The isomer shift is against a source in SmPd₃, from the density at the nucleus by a straight line that is fitted to the measured shifts of 17 sites. Thirteen of those sites are in closely related silicides, and none is in an oxide. In our tests on three metals, Vzz was 0.4 to 1.6 times the measured one.", "Spin–orbit coupling is left out, which can move the gradients at and beside Gd and Sb. In our tests it moved some heavy elements' by next to nothing, and Bi's in Bi₂Se₃ by over half.", "The gradients are those of the magnetic state, whose order, uneven filling of the orbitals or slight distortion can give a site a gradient or an asymmetry that the structure's symmetry forbids.", "The remaining notes are on the crystal's structure and ground state.", "With spin–orbit coupling a gap in r²SCAN is usually too narrow, so it needn't be nearer the real one than the gap without.", "r²SCAN can choose the wrong magnetic order, or give one to a crystal that really has none."], "caution": "The crystal's structure or ground state is in some doubt; see the notes after the results.", "structure": {"cell": {"a": 4.032, "c": 9.197}, "sites": [["Gd", "1a", 0, 0, 0], ["Gd", "1b", 0.5, 0.5, 0.2382], ["Zn", "2c", 0.5, 0, 0.6411], ["Sb", "1a", 0, 0, 0.4474], ["As", "1b", 0.5, 0.5, 0.8118], ["O", "2c", 0.5, 0, 0.1196]], "relaxed_in": "r²SCAN", "starting_structure": "a calculated one from the Open Quantum Materials Database"}, "values": {"sites": {"Gd1": {"isomer_shift_mm_per_s": 0.55, "quadrupole_coupling_mm_per_s": 7.75, "Vzz_1e21_V_per_m2": 17.6, "asymmetry": 0, "Vzz_axis": "along c"}, "Gd2": {"isomer_shift_mm_per_s": 0.54, "quadrupole_coupling_mm_per_s": 7.37, "Vzz_1e21_V_per_m2": 16.7, "asymmetry": 0, "Vzz_axis": "along c"}}, "mean_isomer_shift_mm_per_s": 0.54}, "ground_state": {"method": "r²SCAN", "program": "dft", "energy_above_hull_meV_per_atom": 7, "magnetic_order": "ferrimagnetic", "kind_of_order_is_decided_in_this_method": false}, "notes_on_the_results": {"notes": ["No hyperfine field is given, since in our tests at Eu and Gd its contact part was 3 to 8 times the whole measured field.", "The remaining notes are on the crystal's structure and ground state.", "The magnetic order is undecided, since the lowest states are too close to rank with confidence. Its opposed Gd moments are equal, as in an antiferromagnet, and it counts as ferrimagnetic only because no symmetry relates their sites.", "Without spin–orbit coupling, a narrow gap in r²SCAN of a compound of Sb, Te, Hg or Tl can be too wide as well as too narrow."]}, "run_times": {"this_property": ["r²SCAN single point with electric field gradients (8 atoms, 256 k-points, spin-polarised): 94 s on 4 vCPUs (Intel Xeon)."]}}